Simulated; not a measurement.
{"material": "amorphous Ta₄₂Si₃₁Al₂₇ oxide", "family": "silicate, aluminate and oxynitride glasses", "design": {"Al": 27, "Mg": 0, "Sr": 0, "La": 0, "Y": 0, "Sc": 0, "Ta": 42, "Ti": 0, "nitrogen": 0}, "nominal_atomic_percent": {"Ta": 13.66, "Si": 10.08, "Al": 8.78, "O": 67.48}, "method": "A learned potential (a NEP fitted to r²SCAN) cooled 16 melts of about 401 atoms from 3468 K at 7 K/ps in LAMMPS. Anions were kept from pairing in the melts, and any percentage of N in the name is of the anions. The densities and neighbours are the potential's, at 300 K, over the 16 that stayed amorphous. The mean coordination counts the anions around a cation, which lie within 2.4 Å of Al, 2.1 Å of Si and 2.6 Å of Ta. The neighbours are counted in the same way. The rest are means over small cells, which the potential quenched faster. r²SCAN in the DFT code relaxed the atoms without spin, in a cell whose volume the potential had set, and HSE06 was run on the result. A gap lies between a cell's highest filled and lowest empty levels at Γ, so tail and defect states count. The formation energy is from the elements' crystals and O₂ and N₂ molecules, with no correction. The quench is many orders of magnitude faster than any real melt's, and the glass has no hydrogen or pores, so a deposited film may be denser or lighter. This composition may crystallise or unmix when it is really melted.", "check_against_measurements": {"summary": "This method's density was compared with 56 measurements on bulk silicate, aluminate and oxynitride glasses, of which 23 were new after the potential's last refit. It was 4% low on average and 11% low at worst, in the only glass with Ta, and a change between two glasses was off by 3.7% (root mean square). Only one glass had Ti, and every one with nitrogen also had Mg, Sr, Sc, Y or La. The number density is the same quantity over the known mean mass, so it has the same errors. No deposited film was compared, and nor was any gap, formation energy or coordination number.", "properties": {"density": {"bar": "met", "least_change_taken_as_resolved": "8%"}, "number density": {"bar": "met", "least_change_taken_as_resolved": "8%"}}}, "density_g_per_cm3": {"mean": 4.421, "standard_error": 0.026}, "atoms_per_nm3": {"mean": 65.366, "standard_error": 0.38}, "mean_coordination": {"mean": 4.55, "standard_error": 0.012}, "formation_energy_ev_per_atom": {"mean": -2.969, "standard_error": 0.003}, "r2scan_gap_ev": {"mean": 3.93, "standard_error": 0.066}, "hse06_gap_ev": {"mean": 5.068, "standard_error": 0.067}, "each_glass_density_g_per_cm3": [4.482, 4.508, 4.485, 4.559, 4.438, 4.426, 4.399, 4.579, 4.307, 4.505, 4.345, 4.347, 4.193, 4.447, 4.286, 4.43], "neighbours": {"Al": {"O": {"number": 4.204, "distance_angstrom": 1.79}}, "Si": {"O": {"number": 4.003, "distance_angstrom": 1.628}}, "Ta": {"O": {"number": 5.176, "distance_angstrom": 1.963}}}, "small_cells": {"asked": 6, "relaxed": 6, "with_hse06": 6, "whose_relaxation_ended_early": 0, "with_crystalline_order": 0}, "run_times": ["a learned potential's quench at 7 K/ps in LAMMPS, 4 melts to a run, 4 runs (399 to 403 atoms): 3,178 to 4,094 s each on 4 vCPUs (AMD EPYC).", "a learned potential's quench of 6 small cells in LAMMPS (80 atoms): 231 s on 4 vCPUs (AMD EPYC).", "r²SCAN relaxation, 6 runs (80 atoms): 35 to 145 s each on 16 vCPUs (AMD EPYC).", "r²SCAN single point, 6 runs (80 atoms): 7 to 10 s each on 16 vCPUs (AMD EPYC, Intel Xeon).", "HSE06 single point, 6 runs (80 atoms): 14 to 30 s each on 16 vCPUs (AMD EPYC, Intel Xeon)."]}